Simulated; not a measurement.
{"formula": "Fe5Ni2Ir", "space_group": "I4/mmm", "property": "relaxed structure and formation energy", "method": {"name": "r²SCAN", "program": "dft", "known_error": "On magnetic metals in our tests, it missed measured formation enthalpies by 0.08 eV per atom and volumes by 2% on average. Its competing phases and elements may have used any of our builds. Put on one zero, their energies agreed within 0.13 meV per atom in nine of ten, but about one magnetic run in fifty ended in another state."}, "notes": ["A learned potential took the relaxation's first steps, and DFT finished it. No distortion of lower symmetry was looked for, except any that an order of spins or orbitals brings, so the crystal may be unstable against one.", "The values with spin–orbit coupling rest on a further run, with no atom moved and the spins started along c. All the others leave it out.", "The hull is built from a list of measured and predicted phases of these elements, in the same method. Most of those were relaxed by a learned potential and then loosely by DFT, which in a few left the potential's cell as it was.", "In our tests the cohesive energies of 22 transition metals missed by 0.4 eV per atom on average, and a compound carries its elements' errors in proportion.", "The states at the Fermi level are averaged over about 0.1 eV.", "A label such as Fe1 counts that element's sites, in the structure's order.", "The formation energy is relative to ferromagnetic bcc Fe, ferromagnetic fcc Ni and fcc Ir.", "Our list of phases has no other structure of this formula, so none was compared.", "r²SCAN puts the magnetic metals Cr, Fe and Co too low in energy beside many of their compounds, so one that has been made can seem unstable, most of all where that element is among its competing phases. In our tests, the formation energies of CoSb, Co₂P, Zr₂Co, HfCo₂, FeGe, FeSi and Cr₃Si lay about 0.1 to 0.2 eV per atom above measured ones, but those of Pt's alloys with Cr or Fe (CrPt₃, FePt, FePt₃ and Fe₃Pt) lay about as far below.", "The magnetic orders were compared without spin–orbit coupling, which is strong on Ir, and can change which is lowest.", "r²SCAN can give a metal moments that are too large, or that the real one lacks, and can choose the wrong order."], "caution": "Some of these results are doubtful; see the notes after them.", "structure": {"cell": {"a": 5.578, "c": 6.261}, "sites": [["Fe", "2a", 0, 0, 0], ["Fe", "8f", 0.25, 0.25, 0.25], ["Ni", "4c", 0, 0.5, 0], ["Ir", "2b", 0, 0, 0.5]], "relaxed_in": "r²SCAN", "before_relaxation": {"source": "a calculated one from the Alexandria database", "space_group": "I4/mmm", "cell": {"a": 5.127, "c": 7.254}, "sites": [["Fe", "2a", 0, 0, 0], ["Fe", "8f", 0.25, 0.25, 0.25], ["Ni", "4c", 0, 0.5, 0], ["Ir", "2b", 0, 0, 0.5]]}}, "values": {"formation_energy_eV_per_atom": -0.07, "energy_above_hull_meV_per_atom": 64, "cohesive_energy_eV_per_atom": 5.04, "band_gap_eV": 0.0, "states_at_fermi_level_per_eV_per_atom": 0.77, "unenhanced_sommerfeld_coefficient_mJ_per_K2_per_mol_of_atoms": 1.81, "density_g_per_cm3": 10.04, "volume_Å3_per_atom": 12.18, "magnetic_order": "ferromagnetic", "kind_of_order_is_decided_in_this_method": true, "net_moment_μB_per_formula_unit": 17.26, "formation_energy_with_spin_orbit_eV_per_atom": -0.069, "band_gap_with_spin_orbit_eV": 0.0, "states_at_fermi_level_with_spin_orbit_per_eV_per_atom": 0.74, "dimensions_of_bonding": 3, "is_polar": false, "nearest_neighbours_Å": {"Fe–Fe": 2.52, "Fe–Ir": 2.52, "Fe–Ni": 2.52}, "neighbours": {"Fe1": "8 Fe at 2.52 Å and 4 Ni at 2.79 Å", "Fe2": "6 Fe (2 at 2.52 and 4 at 2.79 Å), 4 Ni at 2.52 Å and 2 Ir at 2.52 Å", "Ni": "10 Fe (8 at 2.52 and 2 at 2.79 Å) and 2 Ir at 2.79 Å", "Ir": "8 Fe at 2.52 Å and 4 Ni at 2.79 Å"}, "shortest_distances_of_other_pairs_Å": {"Ni–Ni": 3.13}, "lowest_mixture_of_other_formulas": [{"formula": "Fe3Ir", "space_group": "P4/mmm", "share_of_atoms": 0.5, "formation_energy_eV_per_atom": -0.164, "structure_is_by_analogy": true}, {"formula": "FeNi", "space_group": "P4/mmm", "share_of_atoms": 0.5, "formation_energy_eV_per_atom": -0.105, "structure_is_from": "the Materials Project"}], "energy_above_that_mixture_meV_per_atom": 64}, "notes_on_the_results": {"notes": ["The crystal's relaxation moved far from the starting structure."]}, "run_times": {"relaxation_and_ground_state": ["The learned potential PET-OMat, first guess at the structure, which DFT may not use (8 atoms): 12 s on 4 vCPUs (AMD EPYC).", "r²SCAN single point, 17 runs: from 10 s (8 atoms, 7×7×7 k-mesh, light settings) to 63 s (16 atoms, 192 k-points, spin-polarised, light settings) on 4 vCPUs (Intel Xeon), summing to 8.1 min.", "r²SCAN single point, 5 runs (16 atoms, spin-polarised): from 12 s (192 k-points, light settings) to 2.4 min (432 k-points) on 16 vCPUs, summing to 3.8 min.", "r²SCAN relaxation, 7 runs (spin-polarised): from 9 s (8 atoms, 432 k-points, 9 steps) to 1.9 min (16 atoms, 243 k-points, 10 steps) on 16 vCPUs, summing to 3.9 min.", "r²SCAN single point (8 atoms, 7×7×7 k-mesh, spin-polarised, light settings): 93 s on 4 vCPUs (Intel Xeon).", "r²SCAN single point with band energies (8 atoms, 10×10×10 k-mesh, bands at 215 k-points, spin-polarised): 12 s on 16 vCPUs (AMD EPYC).", "r²SCAN single point with density of states (8 atoms, 192 k-points, 1,536-point k-mesh for the density of states, spin-polarised): 8 s on 16 vCPUs (AMD EPYC).", "r²SCAN+SOC single point with density of states (8 atoms, 192 k-points, 1,536-point k-mesh for the density of states): 17 s on 16 vCPUs (AMD EPYC).", "Together these used 2.9 vCPU-hours."]}}